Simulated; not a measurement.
{"formula": "BaLaPdSe3", "space_group": "Cmcm", "property": "electric field gradients and quadrupole couplings", "method": {"name": "r²SCAN+rVV10", "program": "dft", "known_error": "In our tests on 74 crystals, 83 quadrupole couplings of various elements lay typically 10% from the measured ones, and within 25% four times in five, though small ones can be far off."}, "notes": ["The gradients are for atoms at rest. Vzz is the tensor's principal value of largest size. A coupling is the size of eQVzz/h, for the isotope's tabulated quadrupole moment Q (Stone, IAEA, INDC(NDS)-0833, 2021). A site's number counts its element's sites in the structure's order."], "caution": "Some of these results are doubtful; see the notes after them.", "structure": {"cell": {"a": 4.237, "b": 14.162, "c": 11.045}, "sites": [["Ba", "4c", 0, 0.2513, 0.25], ["La", "4a", 0, 0, 0], ["Pd", "4c", 0, 0.5231, 0.25], ["Se", "4c", 0, 0.9245, 0.25], ["Se", "8f", 0, 0.3576, 0.5681]], "relaxed_in": "r²SCAN+rVV10", "starting_structure": "a calculated one from the Alexandria database"}, "values": {"sites": {"Ba": {"Vzz_1e21_V_per_m2": -2.71, "asymmetry": 0.58, "isotope": "137Ba", "quadrupole_coupling_size_MHz": 15.5, "highest_NQR_line_MHz": 8.17}, "La": {"Vzz_1e21_V_per_m2": 2.01, "asymmetry": 0.17, "Vzz_axis": "at 79° to its shortest bond (to Se)", "isotope": "139La", "quadrupole_coupling_size_MHz": 10.0, "highest_NQR_line_MHz": 2.14}, "Pd": {"Vzz_1e21_V_per_m2": null}, "Se1": {"Vzz_1e21_V_per_m2": 18.4, "asymmetry": 0.7}, "Se2": {"Vzz_1e21_V_per_m2": 14.3, "asymmetry": 0.09}}}, "ground_state": {"method": "r²SCAN+rVV10", "program": "dft", "energy_above_hull_meV_per_atom": 75, "magnetic_order": "none"}, "notes_on_the_results": {"notes": ["In 10²¹ V/m², Vzz comes out as −6.53 (asymmetry 0.39) at Pd. That isn't given as a value, since it's what is left of large parts that cancel, on which our codes have disagreed.", "At Ba, Se1 and Se2, a coarser mesh of k-points may change the gradient by up to a quarter, or by 0.04 × 10²¹ V/m² where it is small."]}, "run_times": {"this_property": ["r²SCAN+rVV10 single point with electric field gradients, 2 runs (12 atoms): 22 s (288 k-points) and 29 s (600 k-points) on 16 vCPUs (AMD EPYC)."]}}